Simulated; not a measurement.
{"formula": "C6H8O4", "space_group": "P-1", "property": "electric field gradients and quadrupole couplings", "method": {"name": "r²SCAN+rVV10", "program": "dft", "known_error": "In our tests on 74 crystals, 83 quadrupole couplings of various elements lay typically 10% from the measured ones, and within 25% four times in five, though small ones can be far off."}, "notes": ["The gradients are for atoms at rest. Vzz is the tensor's principal value of largest size. A coupling is the size of eQVzz/h, for the isotope's tabulated quadrupole moment Q (Stone, IAEA, INDC(NDS)-0833, 2021). A site's number counts its element's sites in the structure's order.", "Our tests had no ²H. Where water or a CH₃, NH₃ or NH₄ group turns, a measured coupling is an average, and can be far smaller.", "The remaining notes are on the crystal's structure and ground state.", "In a crystal of molecules, the gap in r²SCAN+rVV10 was typically 35 to 45% narrower than by G₀W₀ in our tests."], "caution": "Some of these results are doubtful; see the notes after them.", "structure": {"cell": {"a": 3.706, "b": 5.499, "c": 8.214, "alpha": 101.32, "beta": 101.84, "gamma": 102.47}, "sites": [["C", "2i", 0.1003, 0.3026, 0.1797], ["C", "2i", 0.0994, 0.1231, 0.0204], ["C", "2i", 0.3283, 0.7314, 0.3449], ["H", "2i", 0.0441, 0.7376, 0.3577], ["H", "2i", 0.2657, 0.1985, 0.9385], ["H", "2i", 0.4819, 0.683, 0.4568], ["H", "2i", 0.4851, 0.9125, 0.3289], ["O", "2i", 0.0591, 0.7545, 0.7125], ["O", "2i", 0.3018, 0.5414, 0.1908]], "relaxed_in": "r²SCAN+rVV10", "starting_structure": "a measured one from the Crystallography Open Database"}, "values": {"sites": {"C1": {"Vzz_1e21_V_per_m2": -3.28, "asymmetry": 0.96}, "C2": {"Vzz_1e21_V_per_m2": 3.32, "asymmetry": 0.56}, "C3": {"Vzz_1e21_V_per_m2": 5.24, "asymmetry": 0.08}, "H1": {"Vzz_1e21_V_per_m2": 2.81, "asymmetry": 0.1, "isotope": "2H", "quadrupole_coupling_size_MHz": 0.194, "highest_NQR_line_MHz": 0.15}, "H2": {"Vzz_1e21_V_per_m2": 2.79, "asymmetry": 0.03, "isotope": "2H", "quadrupole_coupling_size_MHz": 0.193, "highest_NQR_line_MHz": 0.146}, "H3": {"Vzz_1e21_V_per_m2": 2.72, "asymmetry": 0.1, "isotope": "2H", "quadrupole_coupling_size_MHz": 0.188, "highest_NQR_line_MHz": 0.146}, "H4": {"Vzz_1e21_V_per_m2": 2.68, "asymmetry": 0.1, "isotope": "2H", "quadrupole_coupling_size_MHz": 0.185, "highest_NQR_line_MHz": 0.144}, "O1": {"Vzz_1e21_V_per_m2": -14.8, "asymmetry": 0.02, "Vzz_axis": "at 89° to its shortest bond (to C)", "isotope": "17O", "quadrupole_coupling_size_MHz": 9.14, "highest_NQR_line_MHz": 2.74}, "O2": {"Vzz_1e21_V_per_m2": 14.9, "asymmetry": 0.36, "Vzz_axis": "at 34° to its shortest bond (to C)", "isotope": "17O", "quadrupole_coupling_size_MHz": 9.24, "highest_NQR_line_MHz": 2.7}}}, "ground_state": {"method": "r²SCAN+rVV10", "program": "dft", "energy_above_hull_meV_per_atom": 246, "magnetic_order": "none"}, "notes_on_the_results": {"notes": ["By Löwdin's projections, O1's p orbital along the axis of Vzz holds 1.81 electrons, and the two across it 1.48 each on average; O2's p orbital along the axis of Vzz holds 1.28 electrons, and the two across it 1.70 each on average. These counts move charge from anions to cations, so they compare only between sites with like neighbours, and to about 0.03 electron. In our tests such counts followed large changes of a gradient, but not always those of about 10%.", "Where the asymmetry is near 1, Vzz's sign and axis say little.", "The remaining notes are on the crystal's structure and ground state.", "Its volume ends 8% smaller than in the measured structure from which it began. The calculation leaves out thermal and zero-point expansion.", "Another structure of this formula, a measured one (COD 2016736) in space group P2_1/c, made of separate C₆H₈O₄ molecules whose atoms are bonded differently, lies 78 meV per atom below the crystal."]}, "run_times": {"this_property": ["r²SCAN+rVV10 single point with electric field gradients (18 atoms, 280 k-points): 6 s on 16 vCPUs (AMD EPYC).", "r²SCAN+rVV10 single point (18 atoms, 280 k-points): 8 s on 16 vCPUs (AMD EPYC).", "Together these used 3.7 vCPU-minutes."]}}